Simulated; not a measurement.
{"series": "Guests put into the same voids of amorphous Ta₃₉Al₁₄N₄₇, in which only the guest changes", "guest": "Nb", "host": "amorphous Ta₃₉Al₁₄N₄₇", "what": "One extra Nb atom, put in turn into each cell's roomiest void and the roomiest that lies 4.5 Å or more from that, and the lowest way that was found out of the place in which it comes to rest. That can be the site of a host atom, which it has pushed away. These are single hops, often uphill or with neighbours moving too, and not a path across the film.", "method": "Plane-wave PAW DFT in our DFT code, in neutral cells at the host's own lattice, with a Gaussian smearing of 0.1 eV and no vibrational terms. r²SCAN relaxed the atoms to about 0.025 eV/Å, and ran climbing-image elastic bands to 0.06, at the one k-point (¼, ¼, ¼) and without the program's default test that a top has only one unstable direction. Its energies are single points with a search for lower electronic states, on a shifted 2×2×2 mesh, with a smooth cutoff centred on 510 eV, and are extrapolated to no smearing. PBEsol and RPBE have the same structures, scaled to the host's volume in that functional, with no relaxation or search of their own, so a very low barrier can come out negative. They start from r²SCAN's state, or for a foreign guest from V to Ni afresh, with a moment on it.", "search": "The learned potential PET-MAD-S 1.6 let the guest fall, up to six times, to any lower state that it found within 2 Å or behind a barrier under 0.3 eV. It then pulled it in up to 16 directions until it rested in a well 2 Å or more away, and relaxed up to six of those paths. r²SCAN ran up to four of the lowest. From r²SCAN's start, another learned potential then made bands to up to 32 points around the guest, and r²SCAN ran up to three of the lowest. Where r²SCAN met a lower start, both searches proposed again from there, for up to six rounds in all. r²SCAN's lowest band from the last start that moves the guest 1.8 Å or more is given, with any that ends in a well preferred. In 2 of the voids a like guest's result pointed to a much lower path or site, so its path, or its whole structure with this guest in its place, was tried too, with more rounds from any lower start. ", "definitions": "The solution energy is the cell's with the guest, less the host's and that of an atom of the guest's element. Where the host relaxed to a lower state once the guest was taken out, that state is the reference (host_settled_by_eV). The barrier is the path's top over its start, and the top over the element is the sum of those two. Any settling of the glass along the path counts in its top and end. An element's reference is its crystal, relaxed in each functional: body-centred cubic Nb. A rate is (kT/h) exp(−barrier/kT), with that prefactor assumed, for a guest that is already at the start. It ignores the hop back, and so is no rate of diffusion. Neighbours lie within 0.45 Å of the sum of the two covalent radii. Charges and volumes are Bader's, and are null where the program warned of unstable basins at or beside the guest, and for Be, whose charges proved erratic. Moments are Hirshfeld's, and in a host that is otherwise no magnet a small one on the cell alone may be an artefact. atoms_near lists those within 3.6 Å of the guest, by their x, y and z from it in Å. band is at the one k-point, and gives each image's distance of the guest from its start in Å, and its energy in eV. Of the other bands, an unfinished one was usually stopped as too high, so its top is no saddle, and one to no well ends under 0.05 eV below its top. band's_warnings are the program's own codes. estimated_change_at_a_relaxed_volume_eV comes from the pressures and the bulk modulus, and isn't included in any value.", "lab_check": "This missed its check. It rests on three loose measurements of Cu's activation energy, with a mark of 25% on average. The last probably includes the energy of solution, and our mean top over the element is 58% under it. We found no value that we could use for amorphous Ta–N, Ta–Si–N, Ti–Si–N, W–N or a carbide. In 32 scored cases in metallic glasses the same barrier was on average 53% off, and too low in all. So these single hops' barriers and rates shouldn't be taken for those of long-range diffusion. No solution energy was checked.", "known_errors": "Sites differ, so in nitrides and carbides a case's mean solution energy has a standard error of about 0.24 eV (34% of its typical size), and its mean barrier one of 0.23 eV (18%). In other hosts those are 0.16 eV (26%) and 0.18 eV (16%). A missed path leaves a barrier too high, and a missed site leaves a solution energy too high and usually its barrier too low. A settling of the glass that no run exposed counts as binding, and leaves a solution energy too low. The later rounds of the search lowered the first round's top by over 0.1 eV in 161 of 791 voids. In 5% of hops the motion across the top is chiefly the host's, so the barrier of the guest's own step may differ. In 15 cases, a search twice as hard from another seed moved 90 solution energies by a mean of 0.24 eV (31% of their mean size): 22 down and 14 up by over 0.1 eV, and at worst by 2.0. It moved 88 barriers by a mean of 0.29 eV (22% of their mean size): 22 down and 24 up by over 0.1 eV, and at worst by 2.5. It moved those 15 cases' mean barriers by a mean of 0.16 eV (12% of their mean size). Going from the one k-point to the mesh moved 1309 barriers of voids and vacancies by a mean of 0.05 eV (5% of their mean size), and a 3×3×3 mesh then moved 16 voids' barriers by a mean of 0.02 eV (1% of their mean size). VASP's r²SCAN, on the same structures, differed from 23 barriers by a mean of 0.005 eV (0.5% of their mean size). The test of a top's order left 13 voids' barriers unchanged, 12 of them in metallic glasses. Three more, in trial cells of nitrides, gave no comparison, as the repeat found a lower start. No larger cell was tried.", "the_host": {"cells": "3 periodic cells with no surface, chosen from four or five for a low energy and no strong Bragg peak, though so small a cell can be partly ordered or demixed. Learned potentials quenched them from the melt (NEP89, under 1 GPa, at about 500 and 600 K/ps; PET-MAD-S 1.6 at about 200 K/ps), with springs to keep hot anions from pairing. The learned PET-MAD-S 1.6 annealed each briefly and kept whichever of 430 or more local disturbances, swaps of unlike atoms among them, lowered it, and r²SCAN relaxed it to about zero stress. Such a glass can still settle further, and a deposited film can be more porous, less pure or crystalline.", "atoms_in_a_cell": {"Al": 16, "N": 52, "Ta": 44}, "in_r²SCAN_without_spin": {"density_g_cm3": 11.05, "one_cell's_rough_bulk_modulus_GPa": 220, "states_at_the_Fermi_level_per_eV_and_atom": 0.23}}, "over_the_voids": {"solution_energy_eV": {"count": 6, "mean": {"r²SCAN": 0.91, "PBEsol": 0.52, "RPBE": 0.94}, "r²SCAN's_range": [0.36, 1.54], "r²SCAN's_standard_error": 0.21, "methods'_agreement_beyond_0.05_eV": {"on_each_member's_sign": {"agree": 5, "disagree": 0, "too_close_to_tell": 1}, "on_each_pair's_order": {"agree": 14, "disagree": 1}}}, "barrier_eV": {"count": 6, "mean": {"r²SCAN": 1.93, "PBEsol": 1.9, "RPBE": 1.76}, "r²SCAN's_range": [0.77, 2.63], "r²SCAN's_standard_error": 0.28, "methods'_agreement_beyond_0.05_eV": {"on_each_member's_sign": {"agree": 6, "disagree": 0}, "on_each_pair's_order": {"agree": 12, "disagree": 2, "too_close_to_tell": 1}}}, "top_over_the_element_eV": {"count": 6, "mean": {"r²SCAN": 2.84, "PBEsol": 2.42, "RPBE": 2.7}, "r²SCAN's_range": [1.89, 3.82], "r²SCAN's_standard_error": 0.35, "methods'_agreement_beyond_0.05_eV": {"on_each_member's_sign": {"agree": 6, "disagree": 0}, "on_each_pair's_order": {"agree": 13, "disagree": 2}}}}, "voids": [{"cell": 1, "took_the_site_of_a_host_atom": "Ta", "solution_energy_eV": {"r²SCAN": 1.54, "PBEsol": 1.23, "RPBE": 1.43}, "barrier_eV": {"r²SCAN": 2.28, "PBEsol": 1.97, "RPBE": 2.12}, "top_over_the_element_eV": {"r²SCAN": 3.82, "PBEsol": 3.2, "RPBE": 3.55}, "end_over_start_eV": {"r²SCAN": 2.22, "PBEsol": 1.92, "RPBE": 2.05}, "log10_of_the_hop's_rate_per_s": {"100 °C": {"r²SCAN": -18.0, "PBEsol": -13.7, "RPBE": -15.7, "spread": 4.3}, "400 °C": {"r²SCAN": -4.0, "PBEsol": -1.6, "RPBE": -2.7, "spread": 2.4}}, "in_r²SCAN": {"start's_distance_from_the_void_Å": 2.7, "at_the_start": {"neighbours": {"N": {"count": 4, "shortest_Å": 2.1, "mean_Å": 2.14}, "Ta": {"count": 9, "shortest_Å": 2.72, "mean_Å": 3.12}}, "charge_e": 1.39, "volume_Å³": 14.2, "moment_μB": 0.0, "atoms_near": "N 1.34 1.46 -0.71; N 1.08 0.40 1.80; N 0.16 -2.15 -0.07; N -1.29 0.89 -1.50; Ta 0.91 -1.78 1.85; Ta -0.15 2.60 -1.43; Ta 2.91 0.29 0.58; Ta -1.88 -2.31 0.79; Ta -2.98 -0.01 -0.88; Ta 2.09 -2.04 -1.12; Ta -2.37 0.11 2.08; Ta -0.16 1.86 2.88; N 0.79 -1.85 -2.81; Ta -0.67 -2.90 -1.76; Al 2.41 1.11 -2.23; N 3.22 -0.32 -1.39"}, "host_atoms_displaced_over_1_Å_at_the_start": {"Ta": 1}, "rise_in_the_cell's_pressure_on_insertion_GPa": 3.0, "estimated_change_at_a_relaxed_volume_eV": {"solution_energy": -0.16, "barrier": 0.09}, "at_the_top": {"neighbours": {"Al": {"count": 3, "shortest_Å": 2.78, "mean_Å": 2.88}, "N": {"count": 6, "shortest_Å": 2.08, "mean_Å": 2.38}, "Ta": {"count": 7, "shortest_Å": 2.86, "mean_Å": 3.14}}, "charge_e": 1.34, "volume_Å³": 13.8, "moment_μB": 0.0, "atoms_near": "N -1.52 1.25 0.69; N -0.98 0.26 -1.84; N 0.86 -1.99 -0.46; N 1.15 1.58 1.58; N 2.08 0.64 -1.44; N -0.06 -1.70 2.16; Al 2.44 1.31 0.22; Ta -0.80 -2.69 0.57; Ta -0.43 -1.78 -2.21; Al -2.26 1.45 -1.10; Al 2.27 -1.26 -1.41; Ta -0.20 2.83 0.94; Ta 2.05 -1.76 1.34; Ta 0.56 1.30 -2.77; N 0.42 3.12 -0.93; Ta -3.16 0.32 1.24; N 3.26 -0.05 1.15; N -2.09 -2.59 -0.95"}, "moving_most_across_the_top": "the guest", "at_the_end": {"neighbours": {"Al": {"count": 3, "shortest_Å": 2.75, "mean_Å": 2.83}, "N": {"count": 5, "shortest_Å": 2.04, "mean_Å": 2.25}, "Ta": {"count": 6, "shortest_Å": 2.76, "mean_Å": 3.06}}, "charge_e": 1.4, "volume_Å³": 13.5, "moment_μB": 0.0}, "jump_Å": 2.59, "neighbours_left_behind": 7, "other_atoms_that_moved_over_1_Å": ["Ta 1.5"], "band": [[0.0, 0.0], [0.3, 0.45], [0.8, 0.71], [0.9, 0.34], [1.0, 0.31], [1.0, 0.5], [1.4, 1.16], [2.0, 2.14], [2.4, 2.22], [2.6, 2.16]], "other_bands'_tops_eV": ["2.67", "1.66 (to no well)", "1.66 (to no well)", "2.67 (unfinished)", "2.77 (unfinished)"], "moved_with_spin": false, "rise_in_the_cell's_pressure_from_start_to_top_GPa": -0.93}}, {"cell": 1, "solution_energy_eV": {"r²SCAN": 1.39, "PBEsol": 0.75, "RPBE": 1.32}, "barrier_eV": {"r²SCAN": 2.32, "PBEsol": 2.67, "RPBE": 2.25}, "top_over_the_element_eV": {"r²SCAN": 3.71, "PBEsol": 3.42, "RPBE": 3.56}, "end_over_start_eV": {"r²SCAN": 0.59, "PBEsol": 1.06, "RPBE": 0.31}, "log10_of_the_hop's_rate_per_s": {"100 °C": {"r²SCAN": -18.4, "PBEsol": -23.1, "RPBE": -17.5, "spread": 5.6}, "400 °C": {"r²SCAN": -4.2, "PBEsol": -6.8, "RPBE": -3.7, "spread": 3.1}}, "in_r²SCAN": {"start's_distance_from_the_void_Å": 2.1, "at_the_start": {"neighbours": {"Al": {"count": 6, "shortest_Å": 2.63, "mean_Å": 2.87}, "N": {"count": 6, "shortest_Å": 2.0, "mean_Å": 2.22}, "Ta": {"count": 3, "shortest_Å": 2.96, "mean_Å": 3.12}}, "charge_e": 1.75, "volume_Å³": 12.0, "moment_μB": 0.0, "atoms_near": "N 0.72 0.37 -1.83; N -0.28 -1.94 -0.84; N 0.81 0.10 2.05; N -0.39 2.19 -0.08; N -1.74 -0.68 1.40; N -1.96 0.21 -1.41; Al -0.22 -1.53 2.13; Al -0.67 -0.94 -2.37; Al -2.83 0.34 0.22; Al -1.23 1.81 -1.96; Ta 2.66 -0.07 -1.30; Al 2.61 -0.09 1.39; Ta 0.99 2.30 1.61; Al 1.13 2.67 -1.29; Ta 1.23 -3.18 -0.40; N 0.78 -3.01 1.64"}, "host_atoms_displaced_over_1_Å_at_the_start": {"Al": 1}, "rise_in_the_cell's_pressure_on_insertion_GPa": 1.39, "estimated_change_at_a_relaxed_volume_eV": {"solution_energy": -0.03, "barrier": -0.09}, "at_the_top": {"neighbours": {"Al": {"count": 4, "shortest_Å": 2.59, "mean_Å": 2.86}, "N": {"count": 3, "shortest_Å": 2.02, "mean_Å": 2.12}, "Ta": {"count": 4, "shortest_Å": 2.73, "mean_Å": 3.07}}, "charge_e": null, "moment_μB": 0.0, "atoms_near": "N 0.55 -1.47 -1.28; N -1.05 0.83 1.65; N -1.89 -1.04 -0.49; Al 1.35 1.41 -1.70; Ta 0.75 0.72 2.52; N -1.83 1.95 -0.99; Al -2.19 0.14 -1.85; Al -1.04 -2.40 -1.38; N 0.63 -1.55 2.53; Al -2.43 1.67 0.79; Ta 2.87 0.99 0.65; Ta 2.48 -1.67 -0.89; Ta 0.58 -0.71 -3.22; Al -3.01 -1.23 0.91; Al -0.43 -2.89 1.74; Al 2.45 -1.51 1.99"}, "moving_most_across_the_top": "the guest", "at_the_end": {"neighbours": {"Al": {"count": 3, "shortest_Å": 2.54, "mean_Å": 2.71}, "N": {"count": 4, "shortest_Å": 2.02, "mean_Å": 2.15}, "Ta": {"count": 7, "shortest_Å": 2.97, "mean_Å": 3.13}}, "charge_e": 1.28, "volume_Å³": 13.5, "moment_μB": 0.0}, "jump_Å": 2.83, "neighbours_left_behind": 9, "other_atoms_that_moved_over_1_Å": ["Al 1.8", "N 1.3", "Ta 1.2", "N 1.0", "N 1.0"], "band": [[0.0, 0.0], [0.4, 0.68], [0.6, 0.83], [0.7, 1.02], [1.0, 1.33], [1.7, 2.36], [2.0, 1.76], [2.3, 1.95], [2.5, 2.1], [2.7, 1.23], [2.8, 0.62]], "other_bands'_tops_eV": ["3.03", "3.12", "3.23 (unfinished)", "3.44 (unfinished)"], "moved_with_spin": false, "rise_in_the_cell's_pressure_from_start_to_top_GPa": 1.29}}, {"cell": 2, "solution_energy_eV": {"r²SCAN": 0.36, "PBEsol": -0.03, "RPBE": 0.47}, "barrier_eV": {"r²SCAN": 1.55, "PBEsol": 1.44, "RPBE": 1.36}, "top_over_the_element_eV": {"r²SCAN": 1.92, "PBEsol": 1.41, "RPBE": 1.82}, "end_over_start_eV": {"r²SCAN": 0.67, "PBEsol": 0.68, "RPBE": 0.5}, "log10_of_the_hop's_rate_per_s": {"100 °C": {"r²SCAN": -8.1, "PBEsol": -6.5, "RPBE": -5.4, "spread": 2.7}, "400 °C": {"r²SCAN": 1.5, "PBEsol": 2.4, "RPBE": 3.0, "spread": 1.5}}, "in_r²SCAN": {"start's_distance_from_the_void_Å": 0.6, "at_the_start": {"neighbours": {"Al": {"count": 2, "shortest_Å": 3.05, "mean_Å": 3.12}, "N": {"count": 5, "shortest_Å": 2.04, "mean_Å": 2.34}, "Ta": {"count": 8, "shortest_Å": 2.54, "mean_Å": 3.17}}, "charge_e": 1.27, "volume_Å³": 14.1, "moment_μB": 0.0, "atoms_near": "N -0.30 -1.74 -1.03; N -0.64 -0.42 2.20; N 1.99 0.13 1.25; N -2.30 -0.19 -0.75; Ta 1.74 -1.85 -0.11; N 0.03 2.40 -0.89; Ta -2.65 0.16 1.25; Al -1.75 1.98 -1.52; Ta 2.92 0.83 -0.58; Ta -1.51 -0.86 -2.57; Ta 0.96 1.31 -2.71; N -2.29 2.19 0.32; Al -0.73 3.01 0.80; N 0.96 -2.77 1.57; Ta -2.33 -2.38 -0.22; Ta 1.40 -1.03 3.01"}, "host_atoms_displaced_over_1_Å_at_the_start": {}, "rise_in_the_cell's_pressure_on_insertion_GPa": 1.12, "estimated_change_at_a_relaxed_volume_eV": {"solution_energy": -0.01, "barrier": -0.01}, "at_the_top": {"neighbours": {"Al": {"count": 1, "shortest_Å": 3.0, "mean_Å": 3.0}, "N": {"count": 2, "shortest_Å": 1.99, "mean_Å": 2.14}, "Ta": {"count": 8, "shortest_Å": 2.75, "mean_Å": 3.26}}, "charge_e": null, "moment_μB": 0.0, "atoms_near": "N -1.41 -1.30 -0.53; N 1.34 0.44 1.81; Ta 1.66 -1.71 1.37; Ta 0.23 1.78 -2.11; Ta 2.36 1.46 0.03; Al 0.26 -0.93 -2.84; N -0.14 -2.18 2.19; N -0.66 3.00 -0.41; N 0.97 -2.96 -0.18; Ta -2.48 -0.35 -2.03; N -1.60 0.04 2.97; Ta 2.84 -0.44 -1.84; N -3.40 0.17 -0.22; N 3.44 -0.40 0.19"}, "moving_most_across_the_top": "the guest", "at_the_end": {"neighbours": {"Al": {"count": 1, "shortest_Å": 2.53, "mean_Å": 2.53}, "N": {"count": 3, "shortest_Å": 2.0, "mean_Å": 2.18}, "Ta": {"count": 8, "shortest_Å": 2.68, "mean_Å": 3.07}}, "charge_e": 0.65, "volume_Å³": 17.1, "moment_μB": 0.0}, "jump_Å": 2.2, "neighbours_left_behind": 10, "other_atoms_that_moved_over_1_Å": ["Ta 1.5"], "band": [[0.0, 0.0], [0.0, 0.01], [0.4, 0.74], [0.7, 0.59], [0.6, 0.65], [1.1, 1.52], [1.8, 1.39], [2.1, 0.77], [2.2, 0.65]], "other_bands'_tops_eV": ["1.88 (unfinished)", "2.38 (unfinished)", "2.50 (unfinished)", "2.57 (unfinished)", "5.20 (unfinished)"], "moved_with_spin": false, "rise_in_the_cell's_pressure_from_start_to_top_GPa": 0.39}}, {"cell": 2, "took_the_site_of_a_host_atom": "Ta", "solution_energy_eV": {"r²SCAN": 0.45, "PBEsol": 0.41, "RPBE": 0.53}, "barrier_eV": {"r²SCAN": 2.63, "PBEsol": 2.38, "RPBE": 2.26}, "top_over_the_element_eV": {"r²SCAN": 3.09, "PBEsol": 2.79, "RPBE": 2.79}, "end_over_start_eV": {"r²SCAN": 1.92, "PBEsol": 1.75, "RPBE": 1.55}, "log10_of_the_hop's_rate_per_s": {"100 °C": {"r²SCAN": -22.7, "PBEsol": -19.3, "RPBE": -17.7, "spread": 5.0}, "400 °C": {"r²SCAN": -6.6, "PBEsol": -4.7, "RPBE": -3.8, "spread": 2.8}}, "in_r²SCAN": {"start's_distance_from_the_void_Å": 3.0, "at_the_start": {"neighbours": {"N": {"count": 5, "shortest_Å": 2.05, "mean_Å": 2.22}, "Ta": {"count": 11, "shortest_Å": 2.82, "mean_Å": 3.32}}, "charge_e": null, "moment_μB": 0.0, "atoms_near": "N 1.23 0.58 -1.53; N -1.25 1.71 0.00; N -0.18 -2.25 -0.36; N 2.03 -0.63 0.88; N -1.79 -0.13 -1.50; Ta -2.78 0.25 0.39; Ta 0.86 -0.67 2.72; Ta -1.34 -2.31 1.54; Ta 1.46 -2.70 0.68; Ta -2.05 -2.17 -1.20; Ta 3.13 -0.09 -0.76; Ta -1.23 2.31 1.93; Al 1.33 2.46 1.88"}, "host_atoms_displaced_over_1_Å_at_the_start": {"Ta": 1}, "rise_in_the_cell's_pressure_on_insertion_GPa": 2.08, "estimated_change_at_a_relaxed_volume_eV": {"solution_energy": -0.05, "barrier": -0.08}, "at_the_top": {"neighbours": {"Al": {"count": 1, "shortest_Å": 2.77, "mean_Å": 2.77}, "N": {"count": 6, "shortest_Å": 1.91, "mean_Å": 2.31}, "Ta": {"count": 8, "shortest_Å": 2.83, "mean_Å": 3.19}}, "charge_e": 1.78, "volume_Å³": 12.7, "moment_μB": 0.0, "cell's_moment_μB": 0.3, "atoms_near": "N 1.88 0.31 0.20; N 0.14 -0.55 -2.02; N -0.80 1.27 1.50; N -2.07 -0.59 -0.06; N 0.36 2.61 -0.76; Al -1.77 -0.79 -1.98; N 0.08 -2.56 1.13; Ta -2.37 1.55 -0.02; Ta 2.25 -0.60 -1.89; Ta -2.26 -0.17 2.01; Ta 0.00 1.70 -2.53; Ta -1.78 -2.56 0.34; Ta 2.46 2.09 -0.59; Ta 0.13 3.28 1.15"}, "moving_most_across_the_top": "the guest", "at_the_end": {"neighbours": {"Al": {"count": 1, "shortest_Å": 2.86, "mean_Å": 2.86}, "N": {"count": 5, "shortest_Å": 1.88, "mean_Å": 2.05}, "Ta": {"count": 7, "shortest_Å": 2.79, "mean_Å": 3.08}}, "charge_e": null, "moment_μB": 0.0, "cell's_moment_μB": 0.3}, "jump_Å": 2.08, "neighbours_left_behind": 8, "other_atoms_that_moved_over_1_Å": [], "band": [[0.0, 0.0], [0.0, 0.07], [0.3, 0.59], [0.9, 1.75], [1.3, 2.25], [1.7, 2.62], [1.9, 2.35], [2.0, 1.98], [2.1, 1.9]], "other_bands'_tops_eV": ["2.62", "7.02 (unfinished)"], "moved_with_spin": false, "rise_in_the_cell's_pressure_from_start_to_top_GPa": 0.93}}, {"cell": 3, "solution_energy_eV": {"r²SCAN": 0.6, "PBEsol": 0.11, "RPBE": 0.66}, "barrier_eV": {"r²SCAN": 2.01, "PBEsol": 2.26, "RPBE": 1.9}, "top_over_the_element_eV": {"r²SCAN": 2.61, "PBEsol": 2.37, "RPBE": 2.56}, "end_over_start_eV": {"r²SCAN": 1.52, "PBEsol": 1.84, "RPBE": 1.41}, "log10_of_the_hop's_rate_per_s": {"100 °C": {"r²SCAN": -14.2, "PBEsol": -17.6, "RPBE": -12.7, "spread": 4.9}, "400 °C": {"r²SCAN": -1.9, "PBEsol": -3.7, "RPBE": -1.1, "spread": 2.6}}, "in_r²SCAN": {"start's_distance_from_the_void_Å": 0.4, "at_the_start": {"neighbours": {"Al": {"count": 1, "shortest_Å": 2.82, "mean_Å": 2.82}, "N": {"count": 6, "shortest_Å": 2.14, "mean_Å": 2.27}, "Ta": {"count": 9, "shortest_Å": 2.76, "mean_Å": 3.11}}, "charge_e": 1.55, "volume_Å³": 12.5, "moment_μB": 0.0, "atoms_near": "N 0.73 1.06 -1.71; N 1.11 1.37 1.24; N 0.68 -1.73 -1.11; N 0.34 -1.53 1.58; N -1.34 1.89 -0.43; N -2.27 -0.51 -1.12; Ta 2.46 1.13 -0.52; Al 0.02 -2.81 0.30; Ta -1.26 0.96 -2.37; Ta -2.76 0.77 0.53; Ta 1.95 -0.35 2.30; Ta -1.02 -0.80 2.89; Ta 1.05 -0.74 -2.91; Ta 0.39 3.05 -0.89; Ta 2.86 -1.42 -0.65; N -1.84 -2.96 0.43"}, "host_atoms_displaced_over_1_Å_at_the_start": {"N": 1}, "rise_in_the_cell's_pressure_on_insertion_GPa": 1.66, "estimated_change_at_a_relaxed_volume_eV": {"solution_energy": -0.05, "barrier": -0.01}, "at_the_top": {"neighbours": {"Al": {"count": 1, "shortest_Å": 2.67, "mean_Å": 2.67}, "N": {"count": 4, "shortest_Å": 2.09, "mean_Å": 2.32}, "Ta": {"count": 8, "shortest_Å": 2.68, "mean_Å": 3.09}}, "charge_e": 1.06, "volume_Å³": 15.3, "moment_μB": 0.0, "atoms_near": "N -0.40 -0.37 2.02; N -0.19 1.98 -0.99; N -1.53 -0.32 -1.65; Al -1.11 -2.00 1.39; Ta 0.25 0.56 -2.61; N -0.23 -2.68 -0.12; Ta 2.68 0.06 -0.35; Ta 1.62 2.40 -0.09; Ta 1.07 1.15 2.62; Ta -0.58 -2.19 -2.18; Ta 1.92 -2.63 -0.31; N 0.29 2.86 1.64; Ta -2.12 1.99 -1.69; Ta -3.24 -1.26 -0.86; N -2.87 -1.89 1.06"}, "moving_most_across_the_top": "the guest", "at_the_end": {"neighbours": {"Al": {"count": 1, "shortest_Å": 2.53, "mean_Å": 2.53}, "N": {"count": 3, "shortest_Å": 2.15, "mean_Å": 2.23}, "Ta": {"count": 9, "shortest_Å": 2.58, "mean_Å": 3.08}}, "charge_e": 0.84, "volume_Å³": 15.2, "moment_μB": 0.0}, "jump_Å": 2.76, "neighbours_left_behind": 10, "other_atoms_that_moved_over_1_Å": ["N 1.7", "Ta 1.2"], "band": [[0.0, 0.0], [0.1, 0.14], [0.1, 0.28], [0.2, 0.35], [0.2, 0.63], [0.9, 1.28], [1.6, 2.0], [2.0, 1.83], [2.3, 1.75], [2.7, 1.55], [2.8, 1.49]], "other_bands'_tops_eV": ["2.64 (unfinished)", "2.94 (unfinished)", "3.66 (unfinished)", "3.70 (unfinished)", "3.74 (unfinished)"], "moved_with_spin": false, "rise_in_the_cell's_pressure_from_start_to_top_GPa": 0.15}}, {"cell": 3, "solution_energy_eV": {"r²SCAN": 1.12, "PBEsol": 0.63, "RPBE": 1.23}, "barrier_eV": {"r²SCAN": 0.77, "PBEsol": 0.68, "RPBE": 0.7}, "top_over_the_element_eV": {"r²SCAN": 1.89, "PBEsol": 1.31, "RPBE": 1.93}, "end_over_start_eV": {"r²SCAN": 0.25, "PBEsol": 0.06, "RPBE": 0.08}, "log10_of_the_hop's_rate_per_s": {"100 °C": {"r²SCAN": 2.5, "PBEsol": 3.7, "RPBE": 3.4, "spread": 1.2}, "400 °C": {"r²SCAN": 7.4, "PBEsol": 8.1, "RPBE": 7.9, "spread": 0.7}}, "in_r²SCAN": {"start's_distance_from_the_void_Å": 0.5, "at_the_start": {"neighbours": {"Al": {"count": 3, "shortest_Å": 2.85, "mean_Å": 2.96}, "N": {"count": 5, "shortest_Å": 2.17, "mean_Å": 2.38}, "Ta": {"count": 8, "shortest_Å": 2.63, "mean_Å": 3.17}}, "charge_e": null, "moment_μB": 0.0, "atoms_near": "N -0.03 0.94 -1.96; N 2.25 -0.15 -0.07; N 0.62 0.40 2.18; N -0.50 -1.88 1.56; Ta 1.64 -1.39 1.51; N -1.28 2.37 0.08; Al -1.83 -1.88 -1.10; Al -1.87 1.48 -1.56; Ta 2.14 0.96 -1.81; Ta -1.43 -0.37 2.57; Ta 2.22 1.52 1.33; N -2.75 -0.14 -1.39; Ta 0.01 -1.05 -2.98; Al 0.36 -3.13 -0.39; N -3.06 0.22 1.47; Ta 0.29 3.19 -1.31; Ta 2.68 -1.96 -1.11"}, "host_atoms_displaced_over_1_Å_at_the_start": {}, "rise_in_the_cell's_pressure_on_insertion_GPa": 0.64, "estimated_change_at_a_relaxed_volume_eV": {"solution_energy": -0.01, "barrier": -0.01}, "at_the_top": {"neighbours": {"Al": {"count": 3, "shortest_Å": 2.66, "mean_Å": 2.85}, "N": {"count": 4, "shortest_Å": 2.2, "mean_Å": 2.26}, "Ta": {"count": 7, "shortest_Å": 2.91, "mean_Å": 3.35}}, "charge_e": 1.25, "volume_Å³": 15.5, "moment_μB": 0.5, "cell's_moment_μB": 0.6, "moment's_size_in_each_method_μB": {"r²SCAN": 0.5, "PBEsol": 0.0, "RPBE": 0.1}, "atoms_near": "N -1.68 0.22 -1.40; N -0.10 2.18 0.41; N 1.23 0.67 -1.81; N -1.66 0.05 1.61; Al -0.25 -2.50 -0.85; Al -0.50 0.79 -2.74; Ta -2.73 -1.01 0.21; Ta -0.12 -0.64 2.84; N 1.86 0.14 2.31; Al -1.51 1.88 1.77; Ta 1.31 2.73 -1.11; Ta 1.43 -1.33 -2.65; N 0.82 -2.33 2.18"}, "moving_most_across_the_top": "N, 6.8 Å from the guest", "at_the_end": {"neighbours": {"Al": {"count": 3, "shortest_Å": 2.71, "mean_Å": 2.98}, "N": {"count": 4, "shortest_Å": 2.04, "mean_Å": 2.11}, "Ta": {"count": 6, "shortest_Å": 2.86, "mean_Å": 3.16}}, "charge_e": 1.45, "volume_Å³": 14.4, "moment_μB": 0.0}, "jump_Å": 2.32, "neighbours_left_behind": 10, "other_atoms_that_moved_over_1_Å": ["Al 2.4"], "band": [[0.0, 0.0], [0.1, 0.11], [1.0, 0.52], [1.2, 0.34], [1.2, 0.5], [1.2, 0.51], [1.4, 0.81], [1.5, 0.72], [1.9, 0.21], [2.1, 0.38], [2.3, 0.28]], "band's_warnings": ["neb_end_point"], "other_bands'_tops_eV": ["1.58 (unfinished)", "3.86 (unfinished)", "3.91 (unfinished)", "4.02 (unfinished)"], "moved_with_spin": false, "rise_in_the_cell's_pressure_from_start_to_top_GPa": 0.19}}], "run_times": ["a search for paths on the learned potential PET-MAD-S 1.6 (113 atoms): 5,291 s on 16 vCPUs (AMD EPYC).", "r²SCAN relaxations and elastic bands in our DFT code, for a guest in a void, 21 runs (113 atoms): 46 to 189 s each on one H100.", "searches for saddles and their ends with a learned potential, and not DFT, 9 runs (113 atoms): 39 to 185 s each on one shared H100.", "a search for paths on the learned potential PET-MAD-S 1.6, 4 runs (113 atoms): 1,313 to 1,871 s each on 4 vCPUs (AMD EPYC, Intel Xeon).", "searches for lower electronic states, and single points in r²SCAN, PBEsol and RPBE, in our DFT code, 6 runs (113 atoms): 111 to 152 s each on one H100.", "r²SCAN relaxation of an element's crystal in our DFT code (1 atoms): 9 s on 8 vCPUs (AMD EPYC).", "PBEsol relaxation of an element's crystal in our DFT code (1 atoms): 7 s on 8 vCPUs (AMD EPYC).", "RPBE relaxation of an element's crystal in our DFT code (1 atoms): 6 s on 8 vCPUs (AMD EPYC).", "searches for lower electronic states, and single points in r²SCAN, PBEsol and RPBE, in our DFT code, 3 runs (112 atoms): 40 to 44 s each on one H200."]}